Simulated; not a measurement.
{"series": "Wet etching by H₂O₂, as an oxidant, with 3 further water molecules: Si(GeH₃)–GeH₃, with H or OH on the centre", "what_changes": "the number of OH groups on the centre", "about": "These values are gathered from the members' own records, and the series may have further members that aren't given here. A pair of members is compared in the methods that have both. The methods disagree on it if two put it in opposite orders, each by more than any stated margin, and it's otherwise too close to tell if one is within that margin. Signs are counted likewise. A percentage is null where the mean size is within the margin. Agreement between methods doesn't show that they're right.", "quantities": [{"quantity": "the free-energy barrier at 25 °C, in kJ/mol, as the largest rise from the separate reactants, their complex or an intermediate", "methods_and_checks": ["Each cluster is a free molecule, whose name gives the bond that breaks after a dash, or as atoms 1 and 2 of its SMILES, and one step's rate isn't a film's etch rate. The functionals' values are def2-TZVPD single points by PySCF 2.15.1, in SMD water unless another continuum is named, on B3LYP-D4's structures, which a learned potential proposed, and with B3LYP-D4's vibrations. Any CCSD(T) is Psi4 1.11's DLPNO, with MP2's correction to the basis limit and ωB97M-V's solvation. The separate reactants are the cluster alone, and the etchant with its waters, each at 1 mol/L but for water, which is pure. Every method's barrier is along the path whose top is the lowest found by ωB97M-V, though it may start from a minimum beside that path, and every method's highest free energy is on that same path, which needn't be the lowest by the other methods. These calculations missed their check against measurements. ωB97M-V's barriers are 13 kJ/mol (17%) off on average for molecules in water, and order 49 of 53 clearly different pairs rightly, but its differences are about as far off as the measured ones are large. Against films' etch rates it's 27 kJ/mol (30%) off for Si, Ge and their compounds, and 44 (54%) too low for metals' oxides. It orders only 24 of 35 clear pairs of films rightly, and wrongly makes nitride faster than silica in dilute HF, and Ge slower than Si in H₂O₂.", "In our oxidations by peroxides, ωB97M-V is on average 14 kJ/mol (about 12% of the barrier) above CCSD(T) at 100 highest saddles whose O–O is over 1.7 Å, by up to 49, but on average level with it at 292 shorter ones. So a barrier with a long O–O is probably too high, and its choice between two mechanisms with unlike O–O lengths is unreliable.", "The products' complex is the lowest oxidised form that was found, which may lie further steps beyond the last saddle."], "members": [{"member": "SiH₂(GeH₃)–GeH₃", "note": "Oxidation in several steps.", "ωB97M-V": 129.0, "PBE0-D3(BJ)": 115.1, "r²SCAN-D4": 90.6, "LC-ωPBE-D3(BJ)": 145.4, "CCSD(T)": 132.1, "ωB97M-V in C-PCM": 137.3}, {"member": "SiH(GeH₃)(OH)–GeH₃", "note": "Oxidation in several steps.", "ωB97M-V": 91.5, "PBE0-D3(BJ)": 77.8, "r²SCAN-D4": 61.1, "LC-ωPBE-D3(BJ)": 109.6, "ωB97M-V in C-PCM": 88.1}, {"member": "Si(GeH₃)(OH)₂–GeH₃", "note": "Oxidation in several steps.", "ωB97M-V": 99.2, "PBE0-D3(BJ)": 82.2, "r²SCAN-D4": 53.8, "LC-ωPBE-D3(BJ)": 121.7, "CCSD(T)": 97.4, "ωB97M-V in C-PCM": 99.9}], "agreement": {"margin": 4.0, "all methods": {"on_each_member's_sign": {"agree": 3, "disagree": 0}, "on_each_pair's_order": {"agree": 2, "disagree": 1}}, "PBE0-D3(BJ) against ωB97M-V": {"on_each_member's_sign": {"agree": 3, "disagree": 0}, "on_each_pair's_order": {"agree": 3, "disagree": 0}, "mean_difference": -14.9, "mean_absolute_difference_as_percent_of_the_mean_size": 14.0, "mean_absolute_difference_in_changes_between_members_as_percent_of_their_mean_size": 8.8}, "r²SCAN-D4 against ωB97M-V": {"on_each_member's_sign": {"agree": 3, "disagree": 0}, "on_each_pair's_order": {"agree": 2, "disagree": 1}, "mean_difference": -38.1, "mean_absolute_difference_as_percent_of_the_mean_size": 35.7, "mean_absolute_difference_in_changes_between_members_as_percent_of_their_mean_size": 40.0}, "LC-ωPBE-D3(BJ) against ωB97M-V": {"on_each_member's_sign": {"agree": 3, "disagree": 0}, "on_each_pair's_order": {"agree": 3, "disagree": 0}, "mean_difference": 19.0, "mean_absolute_difference_as_percent_of_the_mean_size": 17.8, "mean_absolute_difference_in_changes_between_members_as_percent_of_their_mean_size": 16.3}, "ωB97M-V in C-PCM against ωB97M-V": {"on_each_member's_sign": {"agree": 3, "disagree": 0}, "on_each_pair's_order": {"agree": 3, "disagree": 0}, "mean_difference": 1.87, "mean_absolute_difference_as_percent_of_the_mean_size": 3.9, "mean_absolute_difference_in_changes_between_members_as_percent_of_their_mean_size": 31.2}, "CCSD(T) against ωB97M-V": {"on_each_member's_sign": {"agree": 2, "disagree": 0}, "on_each_pair's_order": {"agree": 1, "disagree": 0}, "mean_difference": 0.65, "mean_absolute_difference_as_percent_of_the_mean_size": 2.1, "mean_absolute_difference_in_changes_between_members_as_percent_of_their_mean_size": 16.4}}}, {"quantity": "the path's highest free energy above the separate reactants at 25 °C, in kJ/mol", "methods_and_checks": ["Each cluster is a free molecule, whose name gives the bond that breaks after a dash, or as atoms 1 and 2 of its SMILES, and one step's rate isn't a film's etch rate. The functionals' values are def2-TZVPD single points by PySCF 2.15.1, in SMD water unless another continuum is named, on B3LYP-D4's structures, which a learned potential proposed, and with B3LYP-D4's vibrations. Any CCSD(T) is Psi4 1.11's DLPNO, with MP2's correction to the basis limit and ωB97M-V's solvation. The separate reactants are the cluster alone, and the etchant with its waters, each at 1 mol/L but for water, which is pure. Every method's barrier is along the path whose top is the lowest found by ωB97M-V, though it may start from a minimum beside that path, and every method's highest free energy is on that same path, which needn't be the lowest by the other methods. These calculations missed their check against measurements. ωB97M-V's barriers are 13 kJ/mol (17%) off on average for molecules in water, and order 49 of 53 clearly different pairs rightly, but its differences are about as far off as the measured ones are large. Against films' etch rates it's 27 kJ/mol (30%) off for Si, Ge and their compounds, and 44 (54%) too low for metals' oxides. It orders only 24 of 35 clear pairs of films rightly, and wrongly makes nitride faster than silica in dilute HF, and Ge slower than Si in H₂O₂.", "In our oxidations by peroxides, ωB97M-V is on average 14 kJ/mol (about 12% of the barrier) above CCSD(T) at 100 highest saddles whose O–O is over 1.7 Å, by up to 49, but on average level with it at 292 shorter ones. So a barrier with a long O–O is probably too high, and its choice between two mechanisms with unlike O–O lengths is unreliable.", "The products' complex is the lowest oxidised form that was found, which may lie further steps beyond the last saddle."], "members": [{"member": "SiH₂(GeH₃)–GeH₃", "ωB97M-V": 129.0, "PBE0-D3(BJ)": 115.1, "r²SCAN-D4": 90.6, "LC-ωPBE-D3(BJ)": 145.4, "CCSD(T)": 132.1, "ωB97M-V in C-PCM": 137.3}, {"member": "SiH(GeH₃)(OH)–GeH₃", "ωB97M-V": 91.5, "PBE0-D3(BJ)": 77.8, "r²SCAN-D4": 61.1, "LC-ωPBE-D3(BJ)": 109.6, "ωB97M-V in C-PCM": 88.1}, {"member": "Si(GeH₃)(OH)₂–GeH₃", "ωB97M-V": 99.2, "PBE0-D3(BJ)": 82.2, "r²SCAN-D4": 53.8, "LC-ωPBE-D3(BJ)": 121.7, "CCSD(T)": 97.4, "ωB97M-V in C-PCM": 99.9}], "agreement": {"margin": 4.0, "all methods": {"on_each_member's_sign": {"agree": 3, "disagree": 0}, "on_each_pair's_order": {"agree": 2, "disagree": 1}}, "PBE0-D3(BJ) against ωB97M-V": {"on_each_member's_sign": {"agree": 3, "disagree": 0}, "on_each_pair's_order": {"agree": 3, "disagree": 0}, "mean_difference": -14.9, "mean_absolute_difference_as_percent_of_the_mean_size": 14.0, "mean_absolute_difference_in_changes_between_members_as_percent_of_their_mean_size": 8.8}, "r²SCAN-D4 against ωB97M-V": {"on_each_member's_sign": {"agree": 3, "disagree": 0}, "on_each_pair's_order": {"agree": 2, "disagree": 1}, "mean_difference": -38.1, "mean_absolute_difference_as_percent_of_the_mean_size": 35.7, "mean_absolute_difference_in_changes_between_members_as_percent_of_their_mean_size": 40.0}, "LC-ωPBE-D3(BJ) against ωB97M-V": {"on_each_member's_sign": {"agree": 3, "disagree": 0}, "on_each_pair's_order": {"agree": 3, "disagree": 0}, "mean_difference": 19.0, "mean_absolute_difference_as_percent_of_the_mean_size": 17.8, "mean_absolute_difference_in_changes_between_members_as_percent_of_their_mean_size": 16.3}, "ωB97M-V in C-PCM against ωB97M-V": {"on_each_member's_sign": {"agree": 3, "disagree": 0}, "on_each_pair's_order": {"agree": 3, "disagree": 0}, "mean_difference": 1.87, "mean_absolute_difference_as_percent_of_the_mean_size": 3.9, "mean_absolute_difference_in_changes_between_members_as_percent_of_their_mean_size": 31.2}, "CCSD(T) against ωB97M-V": {"on_each_member's_sign": {"agree": 2, "disagree": 0}, "on_each_pair's_order": {"agree": 1, "disagree": 0}, "mean_difference": 0.65, "mean_absolute_difference_as_percent_of_the_mean_size": 2.1, "mean_absolute_difference_in_changes_between_members_as_percent_of_their_mean_size": 16.4}}}, {"quantity": "the free energy of the whole reaction with the neutral reagent, between separate molecules with no explicit water at 25 °C, in kJ/mol", "methods_and_checks": ["Each cluster is a free molecule, whose name gives the bond that breaks after a dash, or as atoms 1 and 2 of its SMILES, and one step's rate isn't a film's etch rate. The functionals' values are def2-TZVPD single points by PySCF 2.15.1, in SMD water unless another continuum is named, on B3LYP-D4's structures, which a learned potential proposed, and with B3LYP-D4's vibrations. Any CCSD(T) is Psi4 1.11's DLPNO, with MP2's correction to the basis limit and ωB97M-V's solvation. The separate reactants are the cluster alone, and the etchant with its waters, each at 1 mol/L but for water, which is pure.", "Against eight measured equilibria, ωB97M-V's net reactions are 28 kJ/mol (109%) too favourable for the four in which HF replaces a borate's OH, and 6 (47%) off on average for the rest."], "members": [{"member": "SiH₂(GeH₃)–GeH₃", "ωB97M-V": -418.2, "PBE0-D3(BJ)": -396.6, "r²SCAN-D4": -407.6, "LC-ωPBE-D3(BJ)": -411.7, "CCSD(T)": -424.5, "ωB97M-V in C-PCM": -415.4}, {"member": "SiH(GeH₃)(OH)–GeH₃", "ωB97M-V": -455.6, "PBE0-D3(BJ)": -433.3, "r²SCAN-D4": -444.5, "LC-ωPBE-D3(BJ)": -449.2, "CCSD(T)": -461.8, "ωB97M-V in C-PCM": -452.2}, {"member": "Si(GeH₃)(OH)₂–GeH₃", "ωB97M-V": -470.1, "PBE0-D3(BJ)": -449.2, "r²SCAN-D4": -461.9, "LC-ωPBE-D3(BJ)": -463.4, "CCSD(T)": -476.9, "ωB97M-V in C-PCM": -467.3}], "agreement": {"margin": 4.0, "all methods": {"on_each_member's_sign": {"agree": 3, "disagree": 0}, "on_each_pair's_order": {"agree": 3, "disagree": 0}}, "PBE0-D3(BJ) against ωB97M-V": {"on_each_member's_sign": {"agree": 3, "disagree": 0}, "on_each_pair's_order": {"agree": 3, "disagree": 0}, "mean_difference": 21.6, "mean_absolute_difference_as_percent_of_the_mean_size": 4.8, "mean_absolute_difference_in_changes_between_members_as_percent_of_their_mean_size": 2.7}, "r²SCAN-D4 against ωB97M-V": {"on_each_member's_sign": {"agree": 3, "disagree": 0}, "on_each_pair's_order": {"agree": 3, "disagree": 0}, "mean_difference": 9.97, "mean_absolute_difference_as_percent_of_the_mean_size": 2.2, "mean_absolute_difference_in_changes_between_members_as_percent_of_their_mean_size": 5.6}, "LC-ωPBE-D3(BJ) against ωB97M-V": {"on_each_member's_sign": {"agree": 3, "disagree": 0}, "on_each_pair's_order": {"agree": 3, "disagree": 0}, "mean_difference": 6.53, "mean_absolute_difference_as_percent_of_the_mean_size": 1.5, "mean_absolute_difference_in_changes_between_members_as_percent_of_their_mean_size": 0.6}, "CCSD(T) against ωB97M-V": {"on_each_member's_sign": {"agree": 3, "disagree": 0}, "on_each_pair's_order": {"agree": 3, "disagree": 0}, "mean_difference": -6.43, "mean_absolute_difference_as_percent_of_the_mean_size": 1.4, "mean_absolute_difference_in_changes_between_members_as_percent_of_their_mean_size": 1.2}, "ωB97M-V in C-PCM against ωB97M-V": {"on_each_member's_sign": {"agree": 3, "disagree": 0}, "on_each_pair's_order": {"agree": 3, "disagree": 0}, "mean_difference": 3.0, "mean_absolute_difference_as_percent_of_the_mean_size": 0.7, "mean_absolute_difference_in_changes_between_members_as_percent_of_their_mean_size": 1.2}}}]}